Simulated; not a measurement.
{"formula": "SnGeS2", "space_group": "Pmc2_1", "property": "band gap under pressure", "method": {"name": "r²SCAN+rVV10, from cells of slightly less and more volume with the shape and atoms relaxed, at 0 K", "program": "dft", "known_error": "In our tests of r²SCAN on nine mostly stiff crystals without moments, the gap's dE/d ln V was on average 1.0 eV from the measured one and its dE/dP 7 meV per GPa, though a soft crystal's error per GPa can be many times that."}, "notes": ["Its molecules, chains or layers are only weakly bound to one another, so the modulus, and any slope per GPa, is rough.", "The slopes leave out spin–orbit coupling, which can change them."], "caution": "The crystal's structure or ground state is in some doubt; see the notes after the results.", "structure": {"cell": {"a": 3.777, "b": 4.446, "c": 10.802}, "sites": [["Sn", "2a", 0, 0.1217, 0], ["Ge", "2b", 0.5, 0.3877, 0.2381], ["S", "2a", 0, 0.262, 0.7571], ["S", "2b", 0.5, 0.273, 0.4552]], "relaxed_in": "r²SCAN+rVV10", "starting_structure": "a calculated one from the Open Quantum Materials Database"}, "values": {"gap_slope_with_pressure_meV_per_GPa": -82.3, "gap_slope_with_log_volume_eV": 2.49, "least_direct_gap_slope_with_log_volume_eV": 4.45, "hydrostatic_bulk_modulus_GPa": 30.2}, "ground_state": {"method": "r²SCAN+rVV10", "program": "dft", "energy_above_hull_meV_per_atom": 20, "band_gap_eV": 1.05, "band_gap_with_spin_orbit_eV": 1.03, "magnetic_order": "none"}, "notes_on_the_results": {"notes": ["With 2% less and more volume (steps of 0.02 in ln V), and the shape and atoms relaxed, the pressure changes by +0.66 and −0.55 GPa, which is a bulk modulus of 30.2 GPa. Each 1% of volume changes a by 0.03%, b by 0.58% and c by 0.39%.", "The r²SCAN+rVV10 gap changes by −46 meV when squeezed and by +53 meV when stretched, so dE/d ln V is 2.49 eV and dE/dP is −82.3 meV per GPa.", "The least direct gap changes by −87 meV when squeezed and by +91 meV when stretched, so its dE/d ln V is 4.45 eV and its dE/dP is −147.4 meV per GPa.", "The remaining notes are on the crystal's structure and ground state.", "At its size, the gap in r²SCAN+rVV10 is typically 20 to 40% too narrow, by our tests, and can be under half the real one."]}, "run_times": {"this_property": ["r²SCAN+rVV10 relaxation in a fixed cell, 6 runs (8 atoms, 210 k-points): from 9 s (1 step) to 14 s (5 steps) on 16 vCPUs (AMD EPYC), summing to 68 s.", "r²SCAN+rVV10 single point with band energies, 3 runs (8 atoms, 60 k-points, bands at 50 k-points): 7 to 15 s each on 4 vCPUs (AMD EPYC), summing to 29 s.", "Together these used 20 vCPU-minutes."]}}